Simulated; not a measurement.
{"formula": "VMo4Ir5", "space_group": "P4/mmm", "property": "plasma frequency and Fermi velocity", "method": {"name": "r²SCAN", "program": "The DFT code and BoltzTraP2 26.3.1", "known_error": "In our tests on 28 metals, its plasma frequencies missed the measured ones by 13% in the median and were mostly too high, most of all in the magnets Fe and FeSn, at 1.7 and 2.6 times the measured."}, "notes": ["BoltzTraP2 interpolated the bands from 918 irreducible k-points. The sums over the Fermi surface are at 300 K, without spin–orbit coupling. The plasma frequency is Drude's, unscreened. All electrons are taken to have one mean free path λ, which isn't calculated. Correlations that make electrons heavier are left out."], "caution": "The crystal's structure or ground state is in some doubt; see the notes after the results.", "structure": {"cell": {"a": 2.748, "c": 19.237}, "sites": [["V", "1a", 0, 0, 0], ["Mo", "2g", 0, 0, 0.1959], ["Mo", "2g", 0, 0, 0.3987], ["Ir", "1d", 0.5, 0.5, 0.5], ["Ir", "2h", 0.5, 0.5, 0.0948], ["Ir", "2h", 0.5, 0.5, 0.2973]], "relaxed_in": "r²SCAN", "starting_structure": "a calculated one from the Alexandria database"}, "values": {"plasma_frequency_eV": 6.94, "rms_fermi_velocity_1e5_m_per_s": 6.75, "resistivity_times_mean_free_path_1e-16_ohm_m2": 7.45, "lowest_plasma_frequency_eV": 5.47, "highest_plasma_frequency_eV": 7.57, "resistivity_times_mean_free_path_along_best_axis_1e-16_ohm_m2": 6.1, "resistivity_times_mean_free_path_along_worst_axis_1e-16_ohm_m2": 13.4}, "ground_state": {"method": "r²SCAN", "program": "dft", "energy_above_hull_meV_per_atom": 30, "magnetic_order": "none", "kind_of_order_is_decided_in_this_method": false}, "notes_on_the_results": {"notes": ["The plasma frequency is 7.57 eV in the ab plane and 5.47 along c, with a root mean square of 6.94. On their own k-mesh, these sums have 0.59 states per eV and atom at the Fermi level.", "The resistivity times λ is 6.10 × 10⁻¹⁶ Ω m² in the ab plane and 13.4 along c, with a harmonic mean of 7.45.", "The remaining notes are on the crystal's structure and ground state.", "The magnetic order is undecided, since the lowest states are too close to rank with confidence."]}, "run_times": {"this_property": ["r²SCAN single point with band energies (10 atoms, 288 k-points, bands at 77 k-points): 20 s on 4 vCPUs (AMD EPYC).", "r²SCAN single point with band energies, 6 runs (10 atoms, 288 k-points): from 10 s (bands at 165 k-points) to 22 s (bands at 918 k-points) on 16 vCPUs (AMD EPYC), summing to 96 s.", "BoltzTraP2, band interpolation and Boltzmann transport, 4 runs (10 atoms): from 18 s (16 bands, 380 irreducible k-points) to 22 s (17 bands, 918 irreducible k-points) on 4 vCPUs (AMD EPYC), summing to 78 s.", "Together these used 32 vCPU-minutes."]}}